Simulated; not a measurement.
{"formula": "Sr2LaNpP4", "space_group": "P2/m", "property": "Bader charges", "method": {"name": "r²SCAN+rVV10, with Bader's analysis of the density", "program": "our DFT code", "known_error": "In our tests on over 100 crystals, our DFT code's and VASP's mean charges of an element differed by 0.01 e in the median, and by about 0.3 e at most, in perchlorates, where our DFT code's match a calculation with all the electrons."}, "notes": ["A Bader charge is not an oxidation state: in a salt it's usually smaller, and in an alloy it also counts how the atoms share the space.", "Our own script averages the atoms' charges, and gives any maximum of the density on a bond between two like atoms of a non-metal or metalloid to those atoms.", "Electrons between the atoms, as in an electride, count as an atom's unless the density has a maximum there.", "The values leave out spin–orbit coupling.", "The remaining notes are on the crystal's structure and ground state.", "A partly filled 5f shell has several states in r²SCAN, and a calculation can end in one that is up to 0.1 eV per atom above the lowest, with another gap and another ranking of the magnetic orders. In our tests, r²SCAN's volumes for metals with moments on uranium, plutonium or americium ran from 6% too small to 15% too large.", "The ground state's moments on neptunium are the spins alone, without the orbital moments that spin–orbit coupling brings. The real moments on neptunium, and their order, may be quite different, and in many such metals they vanish.", "DFT can miss strong correlation in the 5f bands of neptunium, so the real states at the Fermi level may be quite different.", "r²SCAN+rVV10 can give a metal moments that are too large, or that the real one lacks, and can choose the wrong order."], "values": {"mean_charges_e": {"Sr": 1.43, "La": 1.69, "Np": 1.73, "P": -1.57}, "mean_basin_volumes_Å3": {"Sr": 19.6, "La": 21.8, "Np": 20.7, "P": 33.3}}, "structure": {"cell": {"a": 7.306, "b": 4.234, "c": 7.355, "beta": 109.22}, "sites": [["Sr", "1a", 0, 0, 0], ["Sr", "1e", 0.5, 0.5, 0], ["La", "1f", 0, 0.5, 0.5], ["Np", "1g", 0.5, 0, 0.5], ["P", "2m", 0.2633, 0, 0.7225], ["P", "2n", 0.2776, 0.5, 0.2841]], "relaxed_in": "r²SCAN+rVV10", "starting_structure": "a calculated one from the Alexandria database"}, "ground_state": {"method": "r²SCAN+rVV10", "program": "our DFT code", "energy_above_hull_meV_per_atom": 68, "magnetic_order": "antiferromagnetic"}, "run_times": {"this_property": ["Our DFT code, r²SCAN+rVV10 single point with Bader charges (16 atoms, 216 k-points, spin-polarised): 96 s on 16 vCPUs (Intel Xeon)."]}}